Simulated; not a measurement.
{"formula": "K2Mn2US6", "space_group": "C2/m", "property": "orbital make-up of the electronic states", "method": {"name": "r²SCAN, with Löwdin's projections of the states", "program": "our DFT code", "known_error": "In our tests on 61 crystals, our DFT code and VASP agreed within 0.05 eV on a centre and 1 point on a share nine times in ten, but another choice of orbitals often changes a share by 10 to 60% of itself, and typically moves a centre by 0.1 eV, or by 0.3 for an early metal's d and 0.7 for a metal's p."}, "notes": ["Our DFT code projects the states on free atoms' orbitals, made orthogonal by Löwdin's method, and our own script averages over energy, so counts and shares are approximate.", "A shell's centre is the mean energy of the middle 80% of its filled states, over all its element's atoms, and its marks are the means around their 10% and 90% points. Its count includes its share of the bonds, so a formally empty shell has one too.", "Energies are from the Fermi level, and states are counted down to −12 eV, or −17 for K 3p, U 6d and S 3p. A shell may have gaps between its marks, so its centre is a mean and needn't be a level. Weight in a distant band can pull a mark far out, and the centre too.", "In reality the 5f states of U are much changed by spin–orbit coupling and by correlation, which are left out, so their figures are only a rough guide.", "Densities of states are of both spins, and are converged to about 5%, except beside narrow peaks and in dips. Those at the Fermi level are averaged over about 0.1 eV, so beside a steep edge they take in its tail.", "The empty d shell of K isn't projected on, though those of Ca, Sr and Ba are. So the other atoms' figures take in part of that weight, and can read up to about a fifth higher than they would beside one of those three.", "The rest of the states lies in shells that aren't named, such as most elements' outer s, or in no orbital, as between the atoms. Most metals' empty p shells aren't projected on, so their neighbours' counts and shares take in part of that weight.", "The d shell of U is wide enough to take in part of the neighbours' states, so its weight in the filled states and at the Fermi level can be too high.", "The remaining notes are on the crystal's structure and ground state.", "A partly filled 5f shell has several states in r²SCAN, and a calculation can end in one that is up to 0.1 eV per atom above the lowest, with another gap and another ranking of the magnetic orders.", "The ground state's moments on uranium are the spins alone, without the orbital moments that spin–orbit coupling brings. The real moments on uranium, and their order, may be quite different, or they may vanish.", "r²SCAN puts the filled 5f levels of uranium too high and the empty ones too low, which can close a gap, and then makes its magnetic order unreliable.", "r²SCAN can give a metal moments that are too large, or that the real one lacks, and can choose the wrong order."], "caution": "The crystal's structure or ground state is in some doubt; see the notes after the results.", "values": {"filled_shells": {"K 3p": {"electrons_per_atom": 6.0, "centre_eV": -14.22, "lower_mark_eV": -14.4, "upper_mark_eV": -13.9}, "Mn 3d": {"electrons_per_atom": 5.2, "centre_eV": -3.35, "lower_mark_eV": -4.5, "upper_mark_eV": -1.5}, "U 6d": {"electrons_per_atom": 2.6, "centre_eV": null, "lower_mark_eV": null, "upper_mark_eV": -2.4}, "U 5f": {"electrons_per_atom": 2.8, "centre_eV": -1.35, "lower_mark_eV": -2.9, "upper_mark_eV": -0.5}, "S 3p": {"electrons_per_atom": 4.8, "centre_eV": -2.9, "lower_mark_eV": -4.5, "upper_mark_eV": -1.4}}, "states_at_the_fermi_level_per_eV_per_atom": 0.15, "mean_states_per_eV_per_atom_in_ranges_from_the_fermi_level": {"−1.5 to 0 eV": 0.26, "−0.3 to 0 eV": 0.27, "0 to 0.3 eV": 0.19, "0 to 1.5 eV": 0.61}, "shares_at_the_fermi_level_percent": {"S 3p": 57, "Mn 3d": 29, "U 5f": 9, "U 6d": 1, "the rest": 4}, "states_at_the_fermi_level_per_eV_per_atom_of_its_element": {"Mn 3d": 0.24, "U 6d": 0.021, "U 5f": 0.15, "S 3p": 0.16}}, "structure": {"cell": {"a": 6.596, "b": 10.974, "c": 7.908, "beta": 107.33}, "sites": [["K", "4g", 0, 0.1652, 0], ["Mn", "4h", 0, 0.3314, 0.5], ["U", "2c", 0, 0, 0.5], ["S", "4i", 0.2869, 0, 0.3205], ["S", "8j", 0.2219, 0.1745, 0.6917]], "relaxed_in": "r²SCAN", "starting_structure": "a calculated one from the Alexandria database"}, "ground_state": {"method": "r²SCAN", "program": "our DFT code", "energy_above_hull_meV_per_atom": 3, "magnetic_order": "ferromagnetic", "kind_of_order_is_decided_in_this_method": false}, "notes_on_the_results": {"notes": ["Part of U 6d lies far down, among the s bands, which pull its lower mark down to −12.8 eV, and can pull its centre too, which comes out at −5.49 eV, so neither is given as a value.", "Within 1.5 eV of the Fermi level the density of states, per eV and atom and averaged over about 0.1 eV, is highest (2.18) at +1.35 eV. Unaveraged, it is under 0.002, as in a gap or a very light band, from about +0.48 to +0.93 eV.", "The remaining notes are on the crystal's structure and ground state.", "The magnetic order is undecided, since the lowest states are too close to rank with confidence.", "The ground state's bands, in r²SCAN, touch or overlap only slightly, and that functional can close a real gap."]}, "run_times": {"this_property": ["Our DFT code, r²SCAN single point with density of states (11 atoms, 245 k-points, 1,296-point k-mesh for the density of states, spin-polarised): 2.3 min on 16 vCPUs (Intel Xeon)."]}}